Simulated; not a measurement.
{"formula": "Sc6CoP2", "space_group": "P-62m", "property": "relaxed structure and formation energy", "method": {"name": "r²SCAN", "program": "dft", "known_error": "On magnetic metals in our tests, it missed measured formation enthalpies by 0.08 eV per atom and volumes by 2% on average. Its competing phases and elements may have used any of our builds. Put on one zero, their energies agreed within 0.13 meV per atom in nine of ten, but about one magnetic run in fifty ended in another state."}, "notes": ["A learned potential took the relaxation's first steps, and DFT finished it. No distortion of lower symmetry was looked for, except any that an order of spins or orbitals brings, so the crystal may be unstable against one.", "The hull is built from a list of measured and predicted phases of these elements, in the same method. Most of those were relaxed by a learned potential and then loosely by DFT, which in a few left the potential's cell as it was.", "In our tests the cohesive energies of 22 transition metals missed by 0.4 eV per atom on average, and a compound carries its elements' errors in proportion.", "The states at the Fermi level are averaged over about 0.1 eV.", "A label such as Sc1 counts that element's sites, in the structure's order.", "The formation energy is relative to hcp Sc (ferromagnetic in r²SCAN, unlike the real metal; the moments lower that metal by about 40 meV per Sc atom), ferromagnetic fcc Co (lower in r²SCAN than its usual form) and black P (measured enthalpies usually start from red P or else from white P, which lies higher).", "Our list of phases has no other structure of this formula, so none was compared.", "r²SCAN puts the magnetic metals Cr, Fe and Co too low in energy beside many of their compounds, so one that has been made can seem unstable, most of all where that element is among its competing phases. In our tests, the formation energies of CoSb, Co₂P, Zr₂Co, HfCo₂, FeGe, FeSi and Cr₃Si lay about 0.1 to 0.2 eV per atom above measured ones, but those of Pt's alloys with Cr or Fe (CrPt₃, FePt, FePt₃ and Fe₃Pt) lay about as far below.", "r²SCAN can give a metal moments that are too large, or that the real one lacks, and can choose the wrong order."], "values": {"formation_energy_eV_per_atom": -0.821, "energy_above_hull_meV_per_atom": 37, "cohesive_energy_eV_per_atom": 4.78, "band_gap_eV": 0.0, "states_at_fermi_level_per_eV_per_atom": 0.51, "unenhanced_sommerfeld_coefficient_mJ_per_K2_per_mol_of_atoms": 1.21, "density_g_per_cm3": 3.83, "volume_Å3_per_atom": 18.8, "magnetic_order": "ferromagnetic", "kind_of_order_is_decided_in_this_method": true, "net_moment_μB_per_formula_unit": 3.64, "dimensions_of_bonding": 3, "is_polar": false, "nearest_neighbours_Å": {"Sc–Co": 2.6, "Sc–P": 2.76}, "neighbours": {"Sc1": "4 P at 2.88 Å, 1 Co at 2.95 Å and 6 Sc (2 at 3.10 and 4 at 3.19 Å)", "Sc2": "2 Co at 2.60 Å, 2 P at 2.76 Å and 8 Sc (2 at 3.10, 2 at 3.11 and 4 at 3.19 Å)", "Co": "9 Sc (6 at 2.60 and 3 at 2.95 Å) [tricapped trigonal prism]", "P": "9 Sc (3 at 2.76 and 6 at 2.88 Å)"}, "shortest_distances_of_other_pairs_Å": {"Co–Co": 3.76}, "lowest_mixture_of_other_formulas": [{"formula": "Sc3P", "space_group": "Pnma", "share_of_atoms": 0.593, "formation_energy_eV_per_atom": -0.893, "structure_is_from": "the Materials Project"}, {"formula": "ScCo", "space_group": "Pm-3m", "share_of_atoms": 0.222, "formation_energy_eV_per_atom": -0.295, "structure_is_from": "the Materials Project"}, {"formula": "Sc3P2", "space_group": "Pnma", "share_of_atoms": 0.185, "formation_energy_eV_per_atom": -1.425, "structure_is_from": "the Materials Project"}], "energy_above_that_mixture_meV_per_atom": 37}, "structure": {"cell": {"a": 7.21, "c": 3.758}, "sites": [["Sc", "3f", 0.4089, 0, 0], ["Sc", "3g", 0.7511, 0, 0.5], ["Co", "1a", 0, 0, 0], ["P", "2d", "1/3", "2/3", 0.5]], "relaxed_in": "r²SCAN", "before_relaxation": {"source": "a calculated one from the Open Quantum Materials Database", "space_group": "P-62m", "cell": {"a": 7.211, "c": 3.747}, "sites": [["Sc", "3f", 0.4045, 0, 0], ["Sc", "3g", 0.7493, 0, 0.5], ["Co", "1a", 0, 0, 0], ["P", "2d", "1/3", "2/3", 0.5]]}}, "notes_on_the_results": {"notes": ["Through its 4 P, Sc1 shares edges with 8 Sc, and corners with 16 Sc (Sc–P–Sc 69 to 139°). Through its 2 P, Sc2 shares edges with 2 Sc, and corners with 12 Sc (Sc–P–Sc 69 to 139°). That count leaves out Co."]}, "run_times": {"relaxation_and_ground_state": ["The learned potential PET-OMat, first guess at the structure, which DFT may not use (9 atoms): 10 s on 4 vCPUs (AMD EPYC).", "r²SCAN single point, 9 runs: from 11 s (9 atoms, 250 k-points, light settings) to 63 s (18 atoms, 5×5×5 k-mesh, spin-polarised, light settings) on 4 vCPUs (AMD EPYC), summing to 4.4 min.", "r²SCAN single point, 5 runs (spin-polarised): from 27 s (18 atoms, 180 k-points, light settings) to 64 s (18 atoms, 270 k-points) on 16 vCPUs (AMD EPYC), summing to 3.6 min.", "r²SCAN relaxation, 2 runs (spin-polarised, 6 steps): 17 s (9 atoms, 270 k-points) and 45 s (18 atoms, 112 k-points) on 16 vCPUs (AMD EPYC).", "r²SCAN single point, 2 runs (18 atoms, 180 k-points, spin-polarised, light settings): 43 to 44 s each on 16 vCPUs (AMD EPYC).", "r²SCAN single point with band energies (9 atoms, 637 k-points, bands at 132 k-points, spin-polarised): 23 s on 16 vCPUs (AMD EPYC).", "Together these used 2.0 vCPU-hours."]}}